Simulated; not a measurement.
{"fragment": "Me-amd", "formula": "C4H9N2", "abbreviations": {"Me-amd": "N,N'-dimethylacetamidinate, C4H9N2"}, "face": "CsCl-type RuSi(110)", "about": "Part of a network of reactions for the thermal atomic layer deposition of RuSi on itself. The slab was cut from the crystal at rev-vdW-DF2's lattice (a = 2.931 Å), and is 6.3 Å thick, with its lowest 50% of atoms held and Ru and Si outermost. In rev-vdW-DF2 it had the lowest surface energy of 8 endings of 5 low-index faces that aren't polar, each in its smallest cell, at chemical potentials midway between those of the film's equilibria with its two neighbouring solids. In rev-vdW-DF2's tests of this slab with Cl, CO and an adatom, a finer k-mesh than the energies' moved an energy of adsorption by up to 0.03 eV (1.5%), a wider cell (where the site was the same) by 0.02 eV (1.1%), and more held layers by 0.04 eV (2.2%), where the percentages are of those energies' mean size. The film is taken to be this form of the crystal, though it may grow in another, or be amorphous.", "method": "Plane-wave PAW DFT. rev-vdW-DF2 made the structures and vibrations, from starts that learned potentials proposed, and r²SCAN+rVV10, optB88-vdW and RPBE are single points on those structures. optB88-vdW is close kin to rev-vdW-DF2, so their agreement shows little, and RPBE has no dispersion, so it binds large fragments too weakly. A star marks what is adsorbed. Each fragment is alone in its cell on a clean face, where a film that grows is crowded and rough. Energies are electronic, with no zero-point energy unless they say so. The slab is Ru32Si32, with its lowest 32 atoms held, in a cell of 0.97 nm² by 25 Å, with a dipole correction. Its k-mesh is 2×2 shifted for structures and 3×3 for energies, which are extrapolated from a Gaussian smearing of 0.2 eV. Each energy had a search for lower electronic states. rev-vdW-DF2's also tested for a magnet, and the other methods have spin only where it found one. Free molecules and solids were relaxed in rev-vdW-DF2 too, in cells and meshes of their own, and each method has one cutoff for them and the slab. Atoms count as bonded within 1.22 times the sum of their covalent radii plus 0.1 Å, and hollows of different stacking aren't told apart. Wavenumbers are with the slab held still, so by the reduced mass the stretch of a bond to one of its atoms is too low, by up to about half where that atom is much the lighter.", "search": "The learned potential PET-MAD relaxed 112 starts, which were made by docking it at random sites. It then tried 96 changes to the lowest. Another learned potential relaxed 144 more starts. DFT relaxed 6 of the proposed structures.", "known_errors": ["Against 9 binding energies of H, O and small molecules on Ru, Rh and Ir, derived from measurements, the mean absolute error was 0.33 eV (29% of the mean size) in rev-vdW-DF2, 0.49 (43%) in r²SCAN+rVV10, 0.33 (29%) in optB88-vdW and 0.29 (25%) in RPBE. In rev-vdW-DF2, all of them were too strong. RPBE's error is mostly that of NH₃ and two alkanes, which it binds too weakly or not at all. In rev-vdW-DF2, 7 differences between them of over 0.2 eV (0.61 on average) were 25% off, and 100% had the right sign. So rev-vdW-DF2 missed our pass mark (0.2 eV and 25%, with differences under 50% off and 85% right in sign). Trends between faces are barely tested. No measured case had a halogen, a precursor or a large ligand, or was on Mo or a compound.", "A random 75 early fragments were searched again, about three times as hard and from another seed. In rev-vdW-DF2 that found a state over 0.1 eV lower (3% of a mean formation energy) in 6 of them, by at most 0.8 eV. The larger ones among them had had about 50 to 65 starts on PET-MAD, where later ones have 112."], "formation_energy_eV": {"reaction": "4 CH4(g) + 2 NH3(g) → Me-amd* + 6.5 H2(g)", "rev-vdW-DF2": 3.12, "r²SCAN+rVV10": 3.63, "optB88-vdW": 3.04, "RPBE": 5.22, "range": "2.18 eV, 58% of their mean size (0.59 eV without RPBE)", "signs": "agree"}, "in_rev-vdW-DF2": {"bonded": "N to 1 Ru (×2)", "bonds_to_the_slab_Å": {"N5–Ru(s)": [2.11], "N11–Ru(s)": [2.11]}, "own_bonds_Å": {"C1–N5": 1.47, "N5–C6": 1.34, "C6–C7": 1.52, "C6–N11": 1.34, "N11–C12": 1.47}, "bader_charge_e": -0.36, "bader_charges_e": {"C1": 0.32, "N5": -1.07, "C6": 1.0, "C7": 0.02, "N11": -1.07, "C12": 0.32}, "work_function_eV": {"clean": 5.14, "with_it": 3.9}, "d_band_centre_of_the_bonded_atoms_when_clean_eV": -1.33, "largest_move_of_a_slab_atom_Å": 0.14, "wavenumbers_cm-1": "53 75 105 117 120 187 201 244 252 255 317 386 470 523 568 621 815 971 1004 1021 1068 1075 1100 1130 1132 1349 1363 1363 1396 1410 1425 1429 1440 1444 1470 1475 2884 2887 2950 2961 2962 2996 2997 3038 3067", "poses_and_their_eV_above_it_on_the_structures_mesh": [["N to 1 Ru (×2)", 0.0], ["N to 1 Ru; N to 1 Si", 0.05], ["N to 1 Si; N to 1 Ru", 0.05]], "structure_Å": "C1 0.00 0.00 2.89; H2 1.01 -0.37 3.14; H3 0.13 0.92 2.31; H4 -0.53 0.26 3.82; N5 -0.74 -0.97 2.08; C6 -1.33 -1.99 2.72; C7 -1.09 -2.16 4.21; H8 -1.85 -1.63 4.80; H9 -1.12 -3.22 4.49; H10 -0.11 -1.77 4.49; N11 -2.10 -2.89 2.08; C12 -2.76 -3.91 2.89; H13 -3.19 -3.50 3.82; H14 -2.07 -4.74 3.14; H15 -3.59 -4.35 2.31; Ru(s) -0.65 -0.73 -0.01; Ru(s) -2.29 -3.06 -0.01"}, "run_times": ["a search for a fragment's poses with the learned potential PET-MAD (79 atoms): 512 s on 16 vCPUs (AMD EPYC).", "relaxations with a learned potential, and not DFT (79 atoms): 31 s on one shared H100.", "rev-vdW-DF2 relaxation of a slab, 7 runs (64 to 79 atoms): 22 to 327 s each on 16 vCPUs (AMD EPYC, Intel Xeon).", "rev-vdW-DF2 single point on a slab, with a search for lower electronic states, 4 runs (64 to 79 atoms): 13 to 177 s each on 16 vCPUs (AMD EPYC).", "r²SCAN+rVV10 single point on a slab, with a search for lower electronic states, 2 runs (64 to 79 atoms): 79 to 174 s each on 16 vCPUs (AMD EPYC, Intel Xeon).", "optB88-vdW single point on a slab, with a search for lower electronic states, 2 runs (64 to 79 atoms): 22 to 35 s each on 16 vCPUs (AMD EPYC).", "RPBE single point on a slab, with a search for lower electronic states, 2 runs (64 to 79 atoms): 19 to 119 s each on 16 vCPUs (AMD EPYC, Intel Xeon).", "rev-vdW-DF2 force constants of an adsorbate by finite differences in the DFT code, 3 runs (79 atoms): 316 to 625 s each on 16 vCPUs (AMD EPYC, Intel Xeon)."]}